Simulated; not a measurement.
{"formula": "ScCr(BO3)2", "space_group": "R-3", "property": "infrared spectrum", "method": {"name": "r²SCAN+U (U = 1 eV on Cr), from the harmonic vibrations at Γ and the Born charges, with those charges from Berry phases, and with the electronic permittivity in HSE06", "program": "dft", "known_error": "In our tests of r²SCAN on 200 measured infrared and Raman lines of 41 crystals, half of the frequencies were within 1.6% and nine in ten within 7%, soft ones worst, but no intensity was compared with a measurement; none of those tests was on a magnet."}, "notes": ["In our tests HSE06's electronic permittivity was 5% below the measured one in MnO, and 7 to 25% below PBEsol+U's in four oxides.", "By symmetry, the optical modes are 4Ag + 4Eg, seen in Raman spectra alone; and 5Au + 5Eu, seen in infrared spectra alone.", "Only a few kinds of bond are examined in naming a mode's motion, so it may also stretch others.", "The lines are at their harmonic, transverse frequencies. Stability away from Γ wasn't calculated. Intensities are areas, averaged over directions and for a mole of the formula as it's written. A relative one has the largest as 100, and is null where symmetry forbids the line. Brackets give the direction of the field that is absorbed. Only the main shares of the kinetic energy are given.", "The remaining notes are on the crystal's structure and ground state.", "In our tests on oxides, the gap in r²SCAN with a U missed measured ones by 0.5 eV on average, and was about as often too wide as too narrow.", "r²SCAN+U can choose the wrong magnetic order, or give one to a crystal that really has none."], "caution": "The crystal's structure or ground state is in some doubt; see the notes after the results.", "structure": {"cell": {"a": 4.669, "c": 14.843}, "sites": [["Sc", "3a", 0, 0, 0], ["Cr", "3b", 0, 0, 0.5], ["B", "6c", 0, 0, 0.2447], ["O", "18f", 0.0118, 0.3005, 0.2465]], "relaxed_in": "r²SCAN+U (U = 1 eV on Cr)", "starting_structure": "a calculated one, made by putting other elements into a structure from the Materials Project or the Crystallography Open Database and relaxing it with the learned potential PET-OMat"}, "values": {"infrared_active_lines": 10, "strongest_line_cm-1": 1218, "its_intensity_km_per_mol": 5775, "total_intensity_km_per_mol": 10393, "highest_polar_longitudinal_frequency_cm-1": 1394, "lines": [{"frequency_cm-1": 217, "symmetry": "Eu (⊥ c)", "relative_intensity": 7, "raman_active": false, "kinetic_energy": "O 55%, Sc 39%"}, {"frequency_cm-1": 271, "symmetry": "Eg", "relative_intensity": null, "raman_active": true, "kinetic_energy": "O 87%", "motion": "shifts BO₃ groups"}, {"frequency_cm-1": 274, "symmetry": "Au (∥ c)", "relative_intensity": 8, "raman_active": false, "kinetic_energy": "O 59%, Sc 32%"}, {"frequency_cm-1": 295, "symmetry": "Eu (⊥ c)", "relative_intensity": 2, "raman_active": false, "kinetic_energy": "O 44%, Sc 34%, Cr 22%"}, {"frequency_cm-1": 345, "symmetry": "Ag", "relative_intensity": null, "raman_active": true, "kinetic_energy": "O 83%, B 17%", "motion": "shifts BO₃ groups"}, {"frequency_cm-1": 377, "symmetry": "Au (∥ c)", "relative_intensity": 2, "raman_active": false, "kinetic_energy": "Sc 47%, Cr 34%, O 19%", "motion": "stretches Sc–O"}, {"frequency_cm-1": 410, "symmetry": "Au (∥ c)", "relative_intensity": 8, "raman_active": false, "kinetic_energy": "O 53%, Cr 34%", "motion": "stretches Cr–O"}, {"frequency_cm-1": 417, "symmetry": "Eu (⊥ c)", "relative_intensity": 33, "raman_active": false, "kinetic_energy": "Cr 49%, O 40%", "motion": "stretches Cr–O"}, {"frequency_cm-1": 424, "symmetry": "Eg", "relative_intensity": null, "raman_active": true, "kinetic_energy": "O 95%", "motion": "turns BO₃ groups"}, {"frequency_cm-1": 499, "symmetry": "Ag", "relative_intensity": null, "raman_active": true, "kinetic_energy": "O 74%, B 26%", "motion": "turns BO₃ groups"}, {"frequency_cm-1": 653, "symmetry": "Eu (⊥ c)", "relative_intensity": 6, "raman_active": false, "kinetic_energy": "O 91%", "motion": "bends BO₃ groups"}, {"frequency_cm-1": 655, "symmetry": "Eg", "relative_intensity": null, "raman_active": true, "kinetic_energy": "O 93%", "motion": "bends BO₃ groups"}, {"frequency_cm-1": 708, "symmetry": "Au (∥ c)", "relative_intensity": 14, "raman_active": false, "kinetic_energy": "B 74%, O 25%", "motion": "bends BO₃ groups"}, {"frequency_cm-1": 747, "symmetry": "Ag", "relative_intensity": null, "raman_active": true, "kinetic_energy": "B 56%, O 44%", "motion": "bends BO₃ groups"}, {"frequency_cm-1": 935, "symmetry": "Ag", "relative_intensity": null, "raman_active": true, "kinetic_energy": "O 100%", "motion": "stretches B–O symmetrically"}, {"frequency_cm-1": 941, "symmetry": "Au (∥ c)", "relative_intensity": 0, "raman_active": false, "kinetic_energy": "O 99%", "motion": "stretches B–O symmetrically"}, {"frequency_cm-1": 1218, "symmetry": "Eu (⊥ c)", "relative_intensity": 100, "raman_active": false, "kinetic_energy": "B 75%, O 25%", "motion": "stretches B–O antisymmetrically"}, {"frequency_cm-1": 1247, "symmetry": "Eg", "relative_intensity": null, "raman_active": true, "kinetic_energy": "B 75%, O 25%", "motion": "stretches B–O antisymmetrically"}]}, "ground_state": {"method": "r²SCAN+U", "program": "dft", "energy_above_hull_meV_per_atom": 2, "magnetic_order": "ferromagnetic", "kind_of_order_is_decided_in_this_method": false}, "notes_on_the_results": {"notes": ["The Born charges, as means over directions and each element's atoms, are 4.14 for Sc, 3.35 for Cr, 2.36 for B and −2.03 for O. A line's dipole needn't follow from the mean Born charges, since their principal values run from 0.92 to 3.07 for B and from −2.68 to −1.06 for O.", "The remaining notes are on the crystal's structure and ground state.", "The magnetic order is undecided, since the lowest states are too close to rank with confidence.", "The gap depends on the order: in r²SCAN+U and on the same k-points, another state, with opposed spins and no net moment, has a gap that is 0.33 eV wider."]}, "run_times": {"this_property": ["r²SCAN+U finite-difference Γ-point phonons with their ground state (10 atoms, 100 k-points, spin-polarised): 48 s on 16 vCPUs (AMD EPYC).", "r²SCAN+U single point with Berry-phase polarisation, 11 runs (10 atoms, 5×5×5 k-mesh, spin-polarised): 7 to 20 s each on 4 vCPUs (AMD EPYC), summing to 3.1 min.", "HSE06 single point (10 atoms, 25 k-points, spin-polarised): 9 s on 16 vCPUs (AMD EPYC).", "HSE06 DFPT permittivity and Born charges with their ground state (10 atoms, 25 k-points, further k-points of its own for the field's response, spin-polarised): 32 s on 16 vCPUs (AMD EPYC).", "Together these used 36 vCPU-minutes."]}}